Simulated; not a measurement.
{"formula": "Ag2SbTe3", "space_group": "Immm", "property": "plasma frequency and Fermi velocity", "method": {"name": "r²SCAN+rVV10", "program": "The DFT code and BoltzTraP2 26.3.1", "known_error": "In our tests on 28 metals, its plasma frequencies missed the measured ones by 13% in the median and were mostly too high, most of all in the magnets Fe and FeSn, at 1.7 and 2.6 times the measured."}, "notes": ["BoltzTraP2 interpolated the bands from 4232 irreducible k-points. The sums over the Fermi surface are at 300 K, without spin–orbit coupling. The plasma frequency is Drude's, unscreened. All electrons are taken to have one mean free path λ, which isn't calculated. Correlations that make electrons heavier are left out."], "structure": {"cell": {"a": 4.224, "b": 5.944, "c": 12.628}, "sites": [["Ag", "4i", 0, 0, 0.3387], ["Sb", "2a", 0, 0, 0], ["Te", "2d", 0.5, 0, 0.5], ["Te", "4j", 0.5, 0, 0.1728]], "relaxed_in": "r²SCAN+rVV10", "starting_structure": "a calculated one from the Alexandria database"}, "values": {"plasma_frequency_eV": 4.51, "rms_fermi_velocity_1e5_m_per_s": 6.43, "resistivity_times_mean_free_path_1e-16_ohm_m2": 16.4, "lowest_plasma_frequency_eV": 3.86, "highest_plasma_frequency_eV": 5.21, "resistivity_times_mean_free_path_along_best_axis_1e-16_ohm_m2": 13.0, "resistivity_times_mean_free_path_along_worst_axis_1e-16_ohm_m2": 20.8}, "ground_state": {"method": "r²SCAN+rVV10", "program": "dft", "energy_above_hull_meV_per_atom": 22, "magnetic_order": "none"}, "notes_on_the_results": {"notes": ["The plasma frequency is 5.21 eV along b, 4.37 along a and 3.86 along c, with a root mean square of 4.51. On their own k-mesh, these sums have 0.50 states per eV and atom at the Fermi level.", "The resistivity times λ is 13.0 × 10⁻¹⁶ Ω m² along b, 17.2 along a and 20.8 along c, with a harmonic mean of 16.4."]}, "run_times": {"this_property": ["r²SCAN+rVV10 single point with band energies (6 atoms, 320 k-points, bands at 93 k-points): 11 s on 4 vCPUs (AMD EPYC).", "r²SCAN+rVV10 single point with band energies, 10 runs (6 atoms, 320 k-points): from 9 s (bands at 221 k-points) to 25 s (bands at 1,411 k-points) on 16 vCPUs (AMD EPYC), summing to 2.8 min.", "BoltzTraP2, band interpolation and Boltzmann transport, 4 runs (6 atoms, 4 bands): from 7 s (93 irreducible k-points) to 19 s (1,513 irreducible k-points) on 4 vCPUs (AMD EPYC), summing to 45 s.", "BoltzTraP2, band interpolation and Boltzmann transport (6 atoms, 4 bands, 4,232 irreducible k-points): 2.8 min on 32 vCPUs (AMD EPYC).", "Together these used 2.3 vCPU-hours."]}}